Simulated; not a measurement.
{"formula": "Ca3Y9Al18CrSiO48", "space_group": "P1", "property": "orbital make-up of the electronic states", "method": {"name": "r²SCAN+U (U = 1 eV on Cr), with Löwdin's projections of the states", "program": "our DFT code", "known_error": "In our tests on eleven compounds of Cr to Ni, VASP's U, which acts on other orbitals than our DFT code's, gave the d states 1 to 9 points more of the valence edge, in one made the lowest empty state another band's, and moved the d states' centre up by up to 0.4 eV and the anion's p down by up to 0.6 in the five where those were compared, while another choice of orbitals often changes a share by 10 to 60% of itself."}, "notes": ["Our DFT code projects the states on free atoms' orbitals, made orthogonal by Löwdin's method, and our own script averages over energy, so counts and shares are approximate.", "A shell's centre is the mean energy of the middle 80% of its filled states, over all its element's atoms, and its marks are the means around their 10% and 90% points. Its count includes its share of the bonds, so a formally empty shell has one too.", "What a shell has below the lowest energy that is counted, as in the 2s bands of N, O and F, is left out, so its count can be short.", "Energies are from the valence-band top, and states are counted down to −12 eV. A shell may have gaps between its marks, so its centre is a mean and needn't be a level. Weight in a distant band can pull a mark far out, and the centre too.", "The U lowers the filled states of the shell that it acts on and raises the empty ones, so these figures depend on its size.", "The shares of the highest filled and the lowest empty state are means over any states that are degenerate with them. Those within 0.3 eV can differ, since a flatter band nearby can outweigh that state.", "The rest of the states lies in shells that aren't named, such as most elements' outer s, or in no orbital, as between the atoms. Most metals' empty p shells aren't projected on, so their neighbours' counts and shares take in part of that weight.", "The empty d shell of Ca is projected on for the shares, and not for the counts.", "The d shells of Ca and Y are wide enough to take in part of the neighbours' states, so their weight in the filled states can be too high.", "The remaining notes are on the crystal's structure and ground state.", "r²SCAN+U can choose the wrong magnetic order, or give one to a crystal that really has none."], "caution": "The crystal's structure or ground state is in some doubt; see the notes after the results.", "values": {"filled_shells": {"Y 4d": {"electrons_per_atom": 1.1, "centre_eV": -2.44, "lower_mark_eV": -4.7, "upper_mark_eV": -0.7}, "Al 3p": {"electrons_per_atom": 0.7, "centre_eV": -3.21, "lower_mark_eV": -4.7, "upper_mark_eV": -1.5}, "Cr 3d": {"electrons_per_atom": 3.9, "centre_eV": -3.74, "lower_mark_eV": -5.4, "upper_mark_eV": -0.6}, "Si 3p": {"electrons_per_atom": 0.9, "centre_eV": -4.19, "lower_mark_eV": -5.5, "upper_mark_eV": -2.2}, "O 2p": {"electrons_per_atom": 5.1, "centre_eV": -2.03, "lower_mark_eV": -4.5, "upper_mark_eV": -0.4}}, "shares_within_0.3_eV_of_the_valence_band_top_percent": {"O 2p": 93, "Cr 3d": 2, "Y 4d": 2, "Ca 3d": 1, "Al 3p": 1, "the rest": 2}, "shares_within_0.3_eV_of_the_conduction_band_bottom_percent": {"Cr 3d": 56, "O 2p": 38, "Al 3p": 1, "Y 4d": 1, "Ca 3d": 1, "the rest": 4}, "shares_of_the_highest_filled_state_percent": {"O 2p": 94, "Ca 3d": 2, "Cr 3d": 1, "Y 4d": 1, "the rest": 2}, "shares_of_the_lowest_empty_state_percent": {"Cr 3d": 56, "O 2p": 37, "Al 3p": 1, "Y 4d": 1, "Ca 3d": 1, "the rest": 4}, "other_spins_edge_below_the_valence_band_top_eV": 0.01, "other_spins_edge_above_the_conduction_band_bottom_eV": 1.14, "top_and_bottom_have_opposite_spins": false}, "structure": {"cell": {"a": 10.389, "b": 10.393, "c": 10.396, "alpha": 109.34, "beta": 109.31, "gamma": 109.54}, "sites": [["Ca", "1a", -0.0001, 0, 0.0001], ["Ca", "1a", 0.1276, 0.7471, 0.1309], ["Ca", "1a", 0.5097, 0.3811, 0.6355], ["Y", "1a", 0.0086, 0.3777, 0.1295], ["Y", "1a", 0.1356, 0.2565, 0.6346], ["Y", "1a", 0.2506, 0.8727, 0.8775], ["Y", "1a", 0.256, 0.7535, 0.5049], ["Y", "1a", 0.5066, 0.5015, 0.0057], ["Y", "1a", 0.6301, 0.0046, 0.8789], ["Y", "1a", 0.6364, 0.5094, 0.3852], ["Y", "1a", 0.7571, 0.8831, 0.3868], ["Y", "1a", 0.7628, 0.2593, 0.5153], ["Al", "1a", 0.0057, 0.8775, 0.6312], ["Al", "1a", 0.0076, 0.5038, 0.5074], ["Al", "1a", 0.131, 0.0011, 0.3877], ["Al", "1a", 0.1334, 0.5067, 0.8849], ["Al", "1a", 0.2533, 0.3784, 0.3856], ["Al", "1a", 0.2556, 0.2567, 0.0093], ["Al", "1a", 0.3813, 0.6286, 0.2566], ["Al", "1a", 0.3813, 0.6307, 0.7568], ["Al", "1a", 0.3824, 0.131, 0.7584], ["Al", "1a", 0.5082, 0.0004, 0.5074], ["Al", "1a", 0.5112, 0.8803, 0.132], ["Al", "1a", 0.6317, 0.7542, 0.6323], ["Al", "1a", 0.6322, 0.2546, 0.1301], ["Al", "1a", 0.7552, 0.3794, 0.8817], ["Al", "1a", 0.8791, 0.6268, 0.7559], ["Al", "1a", 0.8832, 0.1298, 0.2605], ["Al", "1a", 0.8839, 0.1299, 0.7604], ["Al", "1a", 0.8861, 0.6273, 0.2563], ["Cr", "1a", 0.3763, 0.127, 0.2573], ["Si", "1a", 0.7569, 0.7555, 0.0076], ["O", "1a", 0.0012, 0.5465, 0.356], ["O", "1a", 0.0597, 0.2274, 0.242], ["O", "1a", 0.0621, 0.2118, 0.9578], ["O", "1a", 0.0808, 0.6496, 0.8737], ["O", "1a", 0.0813, 0.8078, 0.341], ["O", "1a", 0.185, 0.5438, 0.0777], ["O", "1a", 0.1938, 0.0202, 0.2487], ["O", "1a", 0.2018, 0.6489, 0.6585], ["O", "1a", 0.2022, 0.9289, 0.6774], ["O", "1a", 0.2652, 0.529, 0.3395], ["O", "1a", 0.2698, 0.1117, 0.0627], ["O", "1a", 0.2809, 0.1448, 0.5793], ["O", "1a", 0.2868, 0.5131, 0.8405], ["O", "1a", 0.2998, 0.2479, 0.8579], ["O", "1a", 0.3026, 0.4325, 0.5813], ["O", "1a", 0.367, 0.8078, 0.3586], ["O", "1a", 0.3697, 0.9396, 0.1423], ["O", "1a", 0.395, 0.321, 0.3662], ["O", "1a", 0.4051, 0.4495, 0.1611], ["O", "1a", 0.4603, 0.8293, 0.9362], ["O", "1a", 0.464, 0.0124, 0.6592], ["O", "1a", 0.479, 0.1102, 0.9376], ["O", "1a", 0.4797, 0.7477, 0.6764], ["O", "1a", 0.4971, 0.1412, 0.4471], ["O", "1a", 0.503, 0.7288, 0.176], ["O", "1a", 0.5617, 0.3312, 0.844], ["O", "1a", 0.5732, 0.6268, 0.8693], ["O", "1a", 0.5787, 0.2475, 0.2763], ["O", "1a", 0.5825, 0.7111, 0.4368], ["O", "1a", 0.6845, 0.4516, 0.1784], ["O", "1a", 0.6835, 0.6104, 0.6365], ["O", "1a", 0.7031, 0.0332, 0.2797], ["O", "1a", 0.7043, 0.0506, 0.559], ["O", "1a", 0.7671, 0.4271, 0.7365], ["O", "1a", 0.7678, 0.7137, 0.15], ["O", "1a", 0.7783, 0.95, 0.7739], ["O", "1a", 0.7806, 0.205, 0.1376], ["O", "1a", 0.7928, 0.9365, 0.0596], ["O", "1a", 0.7997, 0.2271, 0.8748], ["O", "1a", 0.8606, 0.5099, 0.5543], ["O", "1a", 0.8614, 0.7289, 0.4328], ["O", "1a", 0.884, 0.7396, 0.9539], ["O", "1a", 0.8981, 0.5247, 0.078], ["O", "1a", 0.9629, 0.0301, 0.6398], ["O", "1a", 0.9634, 0.3089, 0.4592], ["O", "1a", 0.9802, 0.0468, 0.3764], ["O", "1a", 0.9834, 0.3099, 0.739], ["O", "1a", 0.9976, 0.8237, 0.7733]], "relaxed_in": "r²SCAN+U (U = 1 eV on Cr)", "starting_structure": "a calculated one from the Materials Project"}, "ground_state": {"method": "r²SCAN+U", "program": "our DFT code", "energy_above_hull_meV_per_atom": 21, "magnetic_order": "ferromagnetic", "kind_of_order_is_decided_in_this_method": false}, "notes_on_the_results": {"notes": ["The remaining notes are on the crystal's structure and ground state.", "The magnetic order is undecided, since the lowest states are too close to rank with confidence. The spins lie 10.4 Å or more apart and hardly couple, so they would be paramagnetic at all but the lowest temperatures.", "The electrons with a U may settle in several states, and this is the lowest that a search found in this cell.", "In our tests on oxides of tetravalent or pentavalent Cr, so narrow a gap in r²SCAN with a U was typically a quarter of HSE06's. So it may be several times too narrow, though the only one that we could set against measurement was too wide."]}, "run_times": {"this_property": ["Our DFT code, r²SCAN+U single point with density of states, 2 runs (80 atoms, 4×4×4 k-mesh, 7×7×7 k-mesh for the density of states, spin-polarised): 36 to 39 min each on 32 vCPUs (Intel Xeon).", "Of these, the runs added for the analysis of the shells (methods run: r²SCAN+U) used 21 vCPU-hours.", "Of these, the runs added for the analysis of the band edges (methods run: r²SCAN+U) used 19 vCPU-hours.", "A calculation may also rest on runs that weren't added for it."]}}